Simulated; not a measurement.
{"formula": "BeH2", "space_group": "Ibam", "property": "the elastic constants, and the bulk, shear and Young's moduli", "method": {"name": "small strains, starting from the crystal as relaxed in AM05", "program": "VASP 6.6.1", "run_in": "AM05", "as_run": ["VASP strained the relaxed crystal, in AM05."], "by_quantity": ["bulk modulus: AM05, Hill's mean"], "in_general": "The cell is strained slightly along each independent direction, its atoms are relaxed, and the elastic constants are read from the stresses, in the ground state's own method and magnetic order. The moduli are Hill's means for a dense polycrystal at 0 K. They say how a perfect crystal gives at first, and nothing of when it yields or breaks. Our DFT code, VASP or ABINIT gives the forces and stresses, and our own scripts fit the constants to them. Outside our DFT code they also relax the atoms, and they correct VASP's stress for its cutoff."}, "notes": ["VASP strained the relaxed crystal, in AM05."], "structure": {"cell": {"a": 4.066, "b": 8.832, "c": 7.589}, "sites": [["Be", "4a", 0, 0, 0.25], ["Be", "8j", 0.1159, 0.168, 0], ["H", "8j", 0.2381, 0.8174, 0], ["H", "16k", 0.2352, 0.0893, 0.1534]], "relaxed_in": "AM05", "starting_structure": "a measured one from the Crystallography Open Database"}, "values": {"bulk_modulus_in_GPa": 24, "shear_modulus_in_GPa": 27, "Young's_modulus_in_GPa": 58}, "notes_on_the_results": {"notes": ["Elastic constants in GPa (atoms relaxed under strains of about 1%, x along a and y in the plane of a and b): C₁₁ = 44.7, C₁₂ = −0.5, C₁₃ = 1.1, C₂₂ = 69.6, C₂₃ = 9.5, C₃₃ = 89.5, C₄₄ = 32.5, C₅₅ = 16.8, C₆₆ = 24.7.", "A polycrystal, by Hill's mean: bulk modulus 23.5 GPa, shear modulus 26.5 GPa, Young's modulus 57.8 GPa, Poisson's ratio 0.09."]}, "run_times": {"this_calculation": ["The learned potential PET-OMat, finite-difference Hessian to precondition DFT's relaxation, 7 runs (18 atoms): 7 to 15 s each on 4 vCPUs, summing to 78 s.", "VASP, AM05 relaxation in a fixed cell for the elastic constants, 7 runs (18 atoms, 144 k-points): from 32 s (2 steps) to 74 s (3 steps) on 32 vCPUs, summing to 5.8 min.", "Together these used 3.2 vCPU-hours."]}}